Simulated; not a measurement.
{"series": "Ions by the loss of X from HfBr2X, in the gas", "what_changes": "the ligand X", "about": "These values are gathered from the members' own records, and the series may have further members that aren't given here. A pair of members is compared in the methods that have both. The methods disagree on it if two put it in opposite orders, each by more than any stated margin, and it's otherwise too close to tell if one is within that margin. Signs are counted likewise. A percentage is null where the mean size is within the margin. Agreement between methods doesn't show that they're right.", "quantities": [{"quantity": "the threshold at 0 K of dissociative attachment, with the electron on what is lost, in eV", "methods_and_checks": ["A threshold is the least energy that an electron has to bring for the parts at rest, with no barrier or resonance calculated, and a negative one means that the step gives out energy. Single points in PySCF, in a triple-zeta basis with diffuse functions (quadruple zeta for CCSD(T)), on ωB97X-D3(BJ) structures, with a shared spin–orbit shift and, unless the value is vertical, zero-point energy. A member may never have been made. Each ion has the lowest form that any start reached. Other isomers weren't searched for, and may lie lower. Thresholds of attachment aren't checked against measurements."], "members": [{"member": "e⁻ + HfCpBr2 → HfBr2 + Cp⁻ (X = Cp)", "note": "In ωB97M-V, HfBr2 is a mixture of spins (⟨S²⟩ is 0.19, against 0.00 for a pure singlet), and no energy is corrected for that.", "ωB97M-V": 2.82, "PBE0-D3(BJ)": 3.0, "r²SCAN-D4": 3.03, "B2GP-PLYP-D3(BJ)": 3.0, "CCSD(T)": 2.89}, {"member": "e⁻ + HfClBr2 → HfBr2 + Cl⁻ (X = Cl)", "note": "In ωB97M-V, HfBr2 is a mixture of spins (⟨S²⟩ is 0.19, against 0.00 for a pure singlet), and no energy is corrected for that.", "ωB97M-V": 1.46, "PBE0-D3(BJ)": 1.71, "r²SCAN-D4": 1.83, "B2GP-PLYP-D3(BJ)": 1.69, "CCSD(T)": 1.58}, {"member": "e⁻ + HfBr3 → HfBr2 + Br⁻ (X = Br)", "note": "In ωB97M-V, HfBr2 is a mixture of spins (⟨S²⟩ is 0.19, against 0.00 for a pure singlet), and no energy is corrected for that.", "ωB97M-V": 1.05, "PBE0-D3(BJ)": 1.3, "r²SCAN-D4": 1.41, "B2GP-PLYP-D3(BJ)": 1.32, "CCSD(T)": 1.16}], "agreement": {"margin": 0.05, "all methods": {"on_each_member's_sign": {"agree": 3, "disagree": 0}, "on_each_pair's_order": {"agree": 3, "disagree": 0}}, "PBE0-D3(BJ) against ωB97M-V": {"on_each_member's_sign": {"agree": 3, "disagree": 0}, "on_each_pair's_order": {"agree": 3, "disagree": 0}, "mean_difference": 0.227, "mean_absolute_difference_as_percent_of_the_mean_size": 12.8, "mean_absolute_difference_in_changes_between_members_as_percent_of_their_mean_size": 4.0}, "r²SCAN-D4 against ωB97M-V": {"on_each_member's_sign": {"agree": 3, "disagree": 0}, "on_each_pair's_order": {"agree": 3, "disagree": 0}, "mean_difference": 0.313, "mean_absolute_difference_as_percent_of_the_mean_size": 17.6, "mean_absolute_difference_in_changes_between_members_as_percent_of_their_mean_size": 9.0}, "B2GP-PLYP-D3(BJ) against ωB97M-V": {"on_each_member's_sign": {"agree": 3, "disagree": 0}, "on_each_pair's_order": {"agree": 3, "disagree": 0}, "mean_difference": 0.227, "mean_absolute_difference_as_percent_of_the_mean_size": 12.8, "mean_absolute_difference_in_changes_between_members_as_percent_of_their_mean_size": 5.1}, "CCSD(T) against ωB97M-V": {"on_each_member's_sign": {"agree": 3, "disagree": 0}, "on_each_pair's_order": {"agree": 3, "disagree": 0}, "mean_difference": 0.1, "mean_absolute_difference_as_percent_of_the_mean_size": 5.6, "mean_absolute_difference_in_changes_between_members_as_percent_of_their_mean_size": 2.8}}}, {"quantity": "the threshold at 0 K of dissociative ionisation, in eV", "methods_and_checks": ["A threshold is the least energy that an electron has to bring for the parts at rest, with no barrier or resonance calculated, and a negative one means that the step gives out energy. Single points in PySCF, in a triple-zeta basis with diffuse functions (quadruple zeta for CCSD(T)), on ωB97X-D3(BJ) structures, with a shared spin–orbit shift and, unless the value is vertical, zero-point energy. A member may never have been made. Each ion has the lowest form that any start reached. Other isomers weren't searched for, and may lie lower. The check that follows covers only the members that are marked as within it. On 16 measured thresholds of dissociative ionisation (of halomethanes, three hydrides and three carbonyls), ωB97M-V is off by a mean of 0.25 eV (2.1%), which passes the limit of 3% that was set beforehand, as do its trends."], "members": [{"member": "e⁻ + HfCpBr2 → HfBr2⁺ + Cp + 2 e⁻ (X = Cp)", "ωB97M-V": 12.17, "PBE0-D3(BJ)": 12.02, "r²SCAN-D4": 11.95, "B2GP-PLYP-D3(BJ)": 12.16, "CCSD(T)": 12.2}, {"member": "e⁻ + HfClBr2 → HfBr2⁺ + Cl + 2 e⁻ (X = Cl)", "ωB97M-V": 12.62, "PBE0-D3(BJ)": 12.52, "r²SCAN-D4": 12.64, "B2GP-PLYP-D3(BJ)": 12.53, "CCSD(T)": 12.61}, {"member": "e⁻ + HfBr3 → HfBr2⁺ + Br + 2 e⁻ (X = Br)", "ωB97M-V": 11.85, "PBE0-D3(BJ)": 11.85, "r²SCAN-D4": 11.98, "B2GP-PLYP-D3(BJ)": 11.88, "CCSD(T)": 11.92}], "agreement": {"margin": 0.05, "all methods": {"on_each_member's_sign": {"agree": 3, "disagree": 0}, "on_each_pair's_order": {"agree": 2, "disagree": 0, "too_close_to_tell": 1}}, "PBE0-D3(BJ) against ωB97M-V": {"on_each_member's_sign": {"agree": 3, "disagree": 0}, "on_each_pair's_order": {"agree": 3, "disagree": 0}, "mean_difference": -0.0833, "mean_absolute_difference_as_percent_of_the_mean_size": 0.7, "mean_absolute_difference_in_changes_between_members_as_percent_of_their_mean_size": 19.5}, "r²SCAN-D4 against ωB97M-V": {"on_each_member's_sign": {"agree": 3, "disagree": 0}, "on_each_pair's_order": {"agree": 2, "disagree": 0, "too_close_to_tell": 1}, "mean_difference": -0.0233, "mean_absolute_difference_as_percent_of_the_mean_size": 1.0, "mean_absolute_difference_in_changes_between_members_as_percent_of_their_mean_size": 45.5}, "B2GP-PLYP-D3(BJ) against ωB97M-V": {"on_each_member's_sign": {"agree": 3, "disagree": 0}, "on_each_pair's_order": {"agree": 3, "disagree": 0}, "mean_difference": -0.0233, "mean_absolute_difference_as_percent_of_the_mean_size": 0.4, "mean_absolute_difference_in_changes_between_members_as_percent_of_their_mean_size": 15.6}, "CCSD(T) against ωB97M-V": {"on_each_member's_sign": {"agree": 3, "disagree": 0}, "on_each_pair's_order": {"agree": 3, "disagree": 0}, "mean_difference": 0.03, "mean_absolute_difference_as_percent_of_the_mean_size": 0.3, "mean_absolute_difference_in_changes_between_members_as_percent_of_their_mean_size": 10.4}}}, {"quantity": "the threshold at 0 K of dissociative attachment, with the electron on what remains, in eV", "methods_and_checks": ["A threshold is the least energy that an electron has to bring for the parts at rest, with no barrier or resonance calculated, and a negative one means that the step gives out energy. Single points in PySCF, in a triple-zeta basis with diffuse functions (quadruple zeta for CCSD(T)), on ωB97X-D3(BJ) structures, with a shared spin–orbit shift and, unless the value is vertical, zero-point energy. A member may never have been made. Each ion has the lowest form that any start reached. Other isomers weren't searched for, and may lie lower. Thresholds of attachment aren't checked against measurements."], "members": [{"member": "e⁻ + HfCpBr2 → HfBr2⁻ + Cp (X = Cp)", "ωB97M-V": 3.25, "PBE0-D3(BJ)": 3.38, "r²SCAN-D4": 3.42, "B2GP-PLYP-D3(BJ)": 3.41, "CCSD(T)": 3.25}, {"member": "e⁻ + HfClBr2 → HfBr2⁻ + Cl (X = Cl)", "ωB97M-V": 3.7, "PBE0-D3(BJ)": 3.88, "r²SCAN-D4": 4.1, "B2GP-PLYP-D3(BJ)": 3.77, "CCSD(T)": 3.66}, {"member": "e⁻ + HfBr3 → HfBr2⁻ + Br (X = Br)", "ωB97M-V": 2.93, "PBE0-D3(BJ)": 3.21, "r²SCAN-D4": 3.44, "B2GP-PLYP-D3(BJ)": 3.13, "CCSD(T)": 2.97}], "agreement": {"margin": 0.05, "all methods": {"on_each_member's_sign": {"agree": 3, "disagree": 0}, "on_each_pair's_order": {"agree": 2, "disagree": 0, "too_close_to_tell": 1}}, "PBE0-D3(BJ) against ωB97M-V": {"on_each_member's_sign": {"agree": 3, "disagree": 0}, "on_each_pair's_order": {"agree": 3, "disagree": 0}, "mean_difference": 0.197, "mean_absolute_difference_as_percent_of_the_mean_size": 6.0, "mean_absolute_difference_in_changes_between_members_as_percent_of_their_mean_size": 19.5}, "r²SCAN-D4 against ωB97M-V": {"on_each_member's_sign": {"agree": 3, "disagree": 0}, "on_each_pair's_order": {"agree": 2, "disagree": 0, "too_close_to_tell": 1}, "mean_difference": 0.36, "mean_absolute_difference_as_percent_of_the_mean_size": 10.9, "mean_absolute_difference_in_changes_between_members_as_percent_of_their_mean_size": 44.2}, "B2GP-PLYP-D3(BJ) against ωB97M-V": {"on_each_member's_sign": {"agree": 3, "disagree": 0}, "on_each_pair's_order": {"agree": 3, "disagree": 0}, "mean_difference": 0.143, "mean_absolute_difference_as_percent_of_the_mean_size": 4.4, "mean_absolute_difference_in_changes_between_members_as_percent_of_their_mean_size": 16.9}, "CCSD(T) against ωB97M-V": {"on_each_member's_sign": {"agree": 3, "disagree": 0}, "on_each_pair's_order": {"agree": 3, "disagree": 0}, "mean_difference": 0.0, "mean_absolute_difference_as_percent_of_the_mean_size": 0.8, "mean_absolute_difference_in_changes_between_members_as_percent_of_their_mean_size": 10.4}}}]}